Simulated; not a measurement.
{"formula": "Rh2CuZn3", "space_group": "P4/mmm", "property": "relaxed structure and formation energy", "method": {"name": "r²SCAN", "program": "dft", "known_error": "On alloys and other crystals with few anions or none in our tests, it missed measured formation enthalpies by 0.05 eV per atom and volumes by 1.5% on average. Its competing phases and elements may have used any of our builds. Put on one zero, their energies agreed within 0.13 meV per atom in nine of ten, but about one magnetic run in fifty ended in another state."}, "notes": ["A learned potential took the relaxation's first steps, and DFT finished it. No distortion of lower symmetry was looked for, except any that an order of spins or orbitals brings, so the crystal may be unstable against one.", "The hull is built from a list of measured and predicted phases of these elements, in the same method. Most of those were relaxed by a learned potential and then loosely by DFT, which in a few left the potential's cell as it was.", "In our tests the cohesive energies of 22 transition metals missed by 0.4 eV per atom on average, and a compound carries its elements' errors in proportion.", "The states at the Fermi level are averaged over about 0.1 eV.", "A label such as Zn1 counts that element's sites, in the structure's order.", "The formation energy is relative to fcc Rh, fcc Cu and hcp Zn."], "structure": {"cell": {"a": 3.017, "c": 8.6}, "sites": [["Rh", "2g", 0, 0, 0.3257], ["Cu", "1a", 0, 0, 0], ["Zn", "1d", 0.5, 0.5, 0.5], ["Zn", "2h", 0.5, 0.5, 0.1637]], "relaxed_in": "r²SCAN", "before_relaxation": {"source": "a calculated one from the Alexandria database", "space_group": "P4/mmm", "cell": {"a": 3.067, "c": 8.695}, "sites": [["Rh", "2g", 0, 0, 0.3259], ["Cu", "1a", 0, 0, 0], ["Zn", "1d", 0.5, 0.5, 0.5], ["Zn", "2h", 0.5, 0.5, 0.1637]]}}, "values": {"formation_energy_eV_per_atom": -0.363, "energy_above_hull_meV_per_atom": 35, "cohesive_energy_eV_per_atom": 3.56, "band_gap_eV": 0.0, "states_at_fermi_level_per_eV_per_atom": 0.26, "unenhanced_sommerfeld_coefficient_mJ_per_K2_per_mol_of_atoms": 0.61, "density_g_per_cm3": 9.88, "volume_Å3_per_atom": 13.04, "magnetic_order": "none", "dimensions_of_bonding": 3, "is_polar": false, "nearest_neighbours_Å": {"Rh–Zn": 2.55, "Cu–Zn": 2.56}, "neighbours": {"Rh": "8 Zn (4 at 2.55 and 4 at 2.61 Å), 1 Cu at 2.80 Å and 5 Rh (1 at 3.00 and 4 at 3.02 Å)", "Cu": "8 Zn at 2.56 Å, 2 Rh at 2.80 Å and 4 Cu at 3.02 Å", "Zn1": "8 Rh at 2.61 Å and 6 Zn (2 at 2.89 and 4 at 3.02 Å)", "Zn2": "4 Rh at 2.55 Å, 4 Cu at 2.56 Å and 2 Zn at 2.82 and 2.89 Å"}, "lowest_mixture_of_other_formulas": [{"formula": "Rh3CuZn4", "space_group": "I4/mmm", "share_of_atoms": 0.667, "formation_energy_eV_per_atom": -0.413, "structure_is_from": "Alexandria"}, {"formula": "RhCuZn2", "space_group": "P4/mmm", "share_of_atoms": 0.333, "formation_energy_eV_per_atom": -0.36, "structure_is_from": "OQMD"}], "energy_above_that_mixture_meV_per_atom": 33}, "notes_on_the_results": {"notes": ["The crystal lies 35 meV per atom above another structure of this formula, one from Alexandria in space group Cmmm. That structure has a formation energy of −0.398 eV per atom and 13.1 Å³ per atom, and is listed with 6 atoms in its primitive cell. On its own mesh of k-points, that structure's gap is zero in r²SCAN.", "No lower state came from starting with parallel spins."]}, "run_times": {"relaxation_and_ground_state": ["The learned potential PET-MAD, first guess at the structure, which DFT may not use (6 atoms): 9 s on 4 vCPUs (Intel Xeon).", "r²SCAN single point, 5 runs (6 atoms): from 7 s (384 k-points, light settings) to 12 s (384 k-points, spin-polarised, light settings) on 4 vCPUs (Intel Xeon), summing to 50 s.", "r²SCAN relaxation (6 atoms, 432 k-points, 5 steps): 22 s on 4 vCPUs (Intel Xeon).", "r²SCAN single point with band energies (6 atoms, 588 k-points, bands at 256 k-points): 20 s on 4 vCPUs (Intel Xeon).", "Together these used 6.7 vCPU-minutes."]}}